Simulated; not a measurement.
{"material": "amorphous Ge₄₂Te₅₈", "nominal_atomic_percent": {"Ge": 42.0, "Te": 58.0}, "how_its_cells_were_made": "A learned potential (a NEP) cooled 6 melts of about 100 atoms (starting temperature 1200 K) at 0.7 to 6.3 K/ps, under 0.3 GPa, and another, PET-MAD, annealed them. VASP, in r²SCAN+rVV10 without spin, then relaxed each glass's atoms and volume at 0 K. The melts were cooled under a load, which was chosen to bring six trial glasses near their measured densities. So fast a quench leaves more disorder than a real glass has, and the composition may really crystallise or unmix.", "cells": 6, "density": {"method": "The volume that VASP's r²SCAN+rVV10 gave after the learned potential's quench.", "known_error": "It was about 4% under the measured density in 32 chalcogenide glasses and films.", "g_per_cm3": 5.57}, "thermal_conductivity": {"method": "Calculated by the harmonic theory of Allen and Feldman, in r²SCAN+rVV10 without spin, by our plane-wave PAW DFT code. That relaxed each cell's atoms again at its volume, to 0.003 eV/Å, and found its force constants by perturbation theory, at 300 eV and Γ. They were interpolated to 4×4×4 wavevectors. The long-ranged forces of the Born charges are left out in every cell, where the filled and empty levels at that k-point, which may be a defect's, lie within 0.5 eV, and the levels there are smeared by 0.05 eV. A mode's diffusivity sums its couplings to the others by the heat flux, and we gave that sum's delta function a Gaussian's standard deviation of 0.3 to 0.31 meV, which is four spacings of the lower half of the modes. The modes have Bose–Einstein statistics, and the structure is frozen at every temperature. Anharmonicity, the long free paths of sound waves, any electrons' heat and a film's interfaces are left out.", "known_error": "It usually reads low, and it failed its check on changes. For about 35 chalcogenide glasses and films at room temperature, it gave a median of about 0.75 of the measured value, and 0.6 to 1.15 for eight in ten. Most bulk selenides read about 0.7, as did Ge₂Sb₂Te₅, the best-measured film, while one laboratory's films and two Te-rich glasses mostly read high. It followed the changes among bulk Ge–Ga–Se glasses, but among like tellurides it did worse than assuming none. Other temperatures are unchecked, and many such glasses soften or crystallise below 600 K.", "numerical_tests": "In tests on about ten chalcogenide cells, another k-point moved the value at 300 K by up to 4%, and the recommended 500 eV by about 1% at most. Leaving out the Born charges' forces lowered it by 2 to 6%. VASP's force constants, with our own sum, gave 7% more in one cell. Twice the atoms moved GeSe₂'s by −1 ± 3%.", "cautions": ["Some of these results are doubtful; see the notes after them."], "at_300_k_w_per_m_k": 0.166, "its_standard_error_over_the_cells": 0.009, "by_cell_at_300_k_w_per_m_k": {"1": 0.14, "2": 0.169, "3": 0.201, "4": 0.173, "5": 0.152, "6": 0.161}, "thermal_diffusivity_at_300_k_mm2_per_s": 0.128, "by_temperature_w_per_m_k": {"100 K": 0.155, "150 K": 0.161, "200 K": 0.164, "250 K": 0.165, "300 K": 0.166, "400 K": 0.167, "500 K": 0.167, "600 K": 0.167}, "notes_on_the_results": {"cautions": ["In cell 4, some interpolated modes away from Γ are imaginary, and are left out."]}}, "minimum_thermal_conductivity": {"method": "Cahill and Pohl's formula, for comparison, with the speeds of sound from Voigt's averages of VASP's r²SCAN+rVV10 elastic constants. For those a learned potential proposed how the ions follow a strain.", "known_error": "It reads high. For about 35 chalcogenides, the value at 300 K was a median 1.3 times the measured one, and 1.1 to 2.1 for eight in ten. Such cells' Young's moduli average about 14% under the measured ones, so the speeds are probably a little low.", "longitudinal_and_transverse_speeds_km_per_s": [2.53, 1.43], "at_300_k_w_per_m_k": 0.3, "at_high_temperature_w_per_m_k": 0.3}, "thermodynamics": {"method": "Our harmonic sums over the same r²SCAN+rVV10 modes of our DFT code, at constant volume.", "known_error": "They weren't checked against measurements. They leave out anharmonicity, expansion, the glass transition and the configurational entropy.", "heat_capacity_j_per_g_k": {"100 K": 0.189, "150 K": 0.213, "200 K": 0.223, "250 K": 0.229, "300 K": 0.232, "400 K": 0.235, "500 K": 0.236, "600 K": 0.237}, "vibrational_entropy_at_300_k_j_per_k_and_mole_of_atoms": 46.2, "zero_point_energy_mev_per_atom": 20.4}, "vibrations": {"method": "Our sums over the same harmonic r²SCAN+rVV10 modes and Allen–Feldman diffusivities of our DFT code, with the cells pooled. A participation ratio is 1 where all atoms share a mode's energy equally.", "known_error": "They weren't checked against measurements. In four cells of various glasses, VASP's wavenumbers agreed within about 5 cm⁻¹ (root mean square). So small a cell describes the lowest band poorly, and overstates a localised mode's participation ratio.", "columns": ["per cent of the modes", "their mean diffusivity in mm²/s", "per cent of the conductivity at 300 K", "their mean participation ratio at Γ"], "by_wavenumber_per_cm": {"0 to 20": [2.1, 0.626, 10.4, 0.35], "20 to 40": [9.9, 0.306, 24.3, 0.46], "40 to 60": [14.6, 0.213, 24.9, 0.47], "60 to 80": [15.9, 0.156, 19.8, 0.48], "80 to 100": [10.6, 0.104, 8.7, 0.38], "100 to 120": [6.8, 0.062, 3.3, 0.23], "120 to 140": [7.3, 0.05, 2.8, 0.22], "140 to 160": [7.9, 0.041, 2.5, 0.19], "160 to 180": [7.4, 0.029, 1.6, 0.15], "180 to 200": [5.6, 0.016, 0.7, 0.1], "200 to 220": [5.7, 0.014, 0.6, 0.08], "220 to 240": [4.4, 0.009, 0.3, 0.06], "240 to 260": [1.2, 0.002, 0.0, 0.03], "260 to 280": [0.6, 0.0, 0.0, 0.03]}}, "notes_on_the_results": {"remarks": ["3 of the 6 melts showed Bragg peaks at first, and ended amorphous only when cooled again, faster."]}, "run_times": ["r²SCAN+rVV10 relaxation, perturbation theory and Allen–Feldman sums in our DFT code, 6 runs (100 atoms): 1,017 to 2,510 s each on 16 vCPUs (AMD EPYC)."]}